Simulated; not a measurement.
{"formula": "Ba2Mg12Zn7", "space_group": "P-6", "property": "relaxed structure and formation energy", "method": {"name": "r²SCAN", "program": "dft", "known_error": "On alloys and other crystals with few anions or none in our tests, it missed measured formation enthalpies by 0.05 eV per atom and volumes by 1.5% on average. Its competing phases and elements may have used any of our builds. Put on one zero, their energies agreed within 0.13 meV per atom in nine of ten, but about one magnetic run in fifty ended in another state."}, "notes": ["A learned potential took the relaxation's first steps, and DFT finished it. No distortion of lower symmetry was looked for, except any that an order of spins or orbitals brings, so the crystal may be unstable against one.", "The hull is built from a list of measured and predicted phases of these elements, in the same method. Most of those were relaxed by a learned potential and then loosely by DFT, which in a few left the potential's cell as it was.", "The states at the Fermi level are averaged over about 0.1 eV.", "A label such as Ba1 counts that element's sites, in the structure's order.", "The formation energy is relative to bcc Ba, hcp Mg and hcp Zn.", "Our list of phases has no other structure of this formula, so none was compared."], "values": {"formation_energy_eV_per_atom": -0.108, "energy_above_hull_meV_per_atom": 40, "cohesive_energy_eV_per_atom": 1.77, "band_gap_eV": 0.0, "states_at_fermi_level_per_eV_per_atom": 0.41, "unenhanced_sommerfeld_coefficient_mJ_per_K2_per_mol_of_atoms": 0.96, "density_g_per_cm3": 3.55, "volume_Å3_per_atom": 22.82, "magnetic_order": "none", "dimensions_of_bonding": 3, "is_polar": false, "nearest_neighbours_Å": {"Mg–Zn": 2.69, "Ba–Zn": 3.5}, "neighbours": {"Ba1": "6 Zn at 3.50 Å and 12 Mg (3 at 3.72, 6 at 3.73 and 3 at 3.80 Å)", "Ba2": "6 Zn at 3.55 Å and 9 Mg (6 at 3.67 and 3 at 3.83 Å)", "Mg1": "4 Zn (1 at 2.75, 2 at 2.80 and 1 at 2.91 Å), 5 Mg (1 at 2.98, 2 at 3.21 and 2 at 3.59 Å) and 3 Ba (2 at 3.67 and 1 at 3.80 Å)", "Mg2": "4 Zn (1 at 2.69, 1 at 2.76 and 2 at 2.80 Å), 7 Mg at 2.98 to 3.33 Å and 1 Ba at 3.72 Å", "Mg3": "4 Zn (1 at 2.84, 1 at 2.85 and 2 at 2.86 Å), 5 Mg (1 at 3.13, 2 at 3.14 and 2 at 3.21 Å) and 3 Ba (2 at 3.73 and 1 at 3.83 Å) [distorted cuboctahedron]", "Mg4": "5 Zn (1 at 2.90, 2 at 3.01 and 2 at 3.03 Å) and 9 Mg at 3.13 to 3.59 Å", "Zn1": "9 Mg (3 at 2.69 and 6 at 3.03 Å) [tricapped trigonal prism]", "Zn2": "7 Mg at 2.75 to 3.01 Å and 2 Ba at 3.55 Å", "Zn3": "7 Mg at 2.80 to 2.90 Å and 2 Ba at 3.50 Å"}, "shortest_distances_of_other_pairs_Å": {"Zn–Zn": 3.88}, "lowest_mixture_of_other_formulas": [{"formula": "BaMg9Zn2", "space_group": "I4_1/amd", "share_of_atoms": 0.714, "formation_energy_eV_per_atom": -0.113, "structure_is_from": "Alexandria"}, {"formula": "BaZn5", "space_group": "Cmcm", "share_of_atoms": 0.161, "formation_energy_eV_per_atom": -0.26, "structure_is_from": "the Materials Project"}, {"formula": "BaMg4Zn9", "space_group": "I4/mcm", "share_of_atoms": 0.125, "formation_energy_eV_per_atom": -0.204, "structure_is_by_analogy": true}], "energy_above_that_mixture_meV_per_atom": 40}, "structure": {"cell": {"a": 11.099, "c": 4.492}, "sites": [["Ba", "1a", 0, 0, 0], ["Ba", "1d", "1/3", "2/3", 0.5], ["Mg", "3j", 0.1033, 0.3818, 0], ["Mg", "3j", 0.3873, 0.2028, 0], ["Mg", "3k", 0.0408, 0.7544, 0.5], ["Mg", "3k", 0.5515, 0.1227, 0.5], ["Zn", "1e", "2/3", "1/3", 0], ["Zn", "3j", 0.0608, 0.6058, 0], ["Zn", "3k", 0.2583, 0.0363, 0.5]], "relaxed_in": "r²SCAN", "before_relaxation": {"source": "a calculated one from the Alexandria database", "space_group": "P-6", "cell": {"a": 11.394, "c": 4.352}, "sites": [["Ba", "1a", 0, 0, 0], ["Ba", "1d", "1/3", "2/3", 0.5], ["Mg", "3j", 0.0983, 0.3836, 0], ["Mg", "3j", 0.3903, 0.2099, 0], ["Mg", "3k", 0.0458, 0.7609, 0.5], ["Mg", "3k", 0.5445, 0.1145, 0.5], ["Zn", "1e", "2/3", "1/3", 0], ["Zn", "3j", 0.0689, 0.6129, 0], ["Zn", "3k", 0.2565, 0.0403, 0.5]]}}, "notes_on_the_results": {"notes": ["The relaxed crystal is itself among the listed phases, one from Alexandria.", "No lower state came from starting with parallel spins."]}, "run_times": {"relaxation_and_ground_state": ["The learned potential PET-MAD, first guess at the structure, which DFT may not use (21 atoms): 12 s on 4 vCPUs (Intel Xeon).", "r²SCAN single point (21 atoms, 24 k-points, spin-polarised): 52 s on 4 vCPUs (Intel Xeon).", "r²SCAN single point, 4 runs (21 atoms): from 11 s (128 k-points, light settings) to 17 s (128 k-points, spin-polarised, light settings) on 16 vCPUs (AMD EPYC), summing to 60 s.", "r²SCAN relaxation, 2 runs (21 atoms): 22 s (275 k-points, 4 steps) and 32 s (144 k-points, 7 steps) on 16 vCPUs (AMD EPYC).", "r²SCAN single point with band energies (21 atoms, 144 k-points, bands at 78 k-points): 30 s on 16 vCPUs (AMD EPYC).", "Together these used 43 vCPU-minutes."]}}